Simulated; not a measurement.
{"formula": "AuSb2", "space_group": "Pa-3", "property": "relaxed structure and formation energy", "method": {"name": "r²SCAN", "program": "our DFT code", "known_error": "On compounds other than oxides and halides in our tests, it missed measured formation enthalpies by 0.06 eV per atom and volumes by 1.6% on average. Its competing phases and elements may have used one too. Put on one zero, their energies agreed within 0.13 meV per atom in nine of ten, but about one magnetic run in fifty ended in another state."}, "notes": ["A learned potential took the relaxation's first steps, and DFT finished it. No distortion of lower symmetry was looked for, except any that an order of spins or orbitals brings, so the crystal may be unstable against one.", "The values with spin–orbit coupling rest on a further run, with no atom moved. All the others leave it out. In our tests on six compounds, our DFT code and VASP differed by 0.01 eV per atom on average in the coupling's effect on the formation energy.", "The hull is built from a list of measured and predicted phases of these elements, in the same method. Most of those were relaxed by a learned potential and then loosely by DFT, which in a few left the potential's cell as it was.", "In our tests the cohesive energies of 22 transition metals missed by 0.4 eV per atom on average, and a compound carries its elements' errors in proportion.", "The states at the Fermi level are averaged over about 0.1 eV.", "The formation energy is relative to fcc Au and rhombohedral Sb."], "structure": {"cell": {"a": 6.734}, "sites": [["Au", "4a", 0, 0, 0], ["Sb", "8c", 0.3764, 0.3764, 0.3764]], "relaxed_in": "r²SCAN", "before_relaxation": {"source": "a measured one from the Crystallography Open Database", "space_group": "Pa-3", "cell": {"a": 6.658}, "sites": [["Au", "4a", 0, 0, 0], ["Sb", "8c", 0.376, 0.376, 0.376]]}}, "values": {"formation_energy_eV_per_atom": -0.06, "energy_above_hull_meV_per_atom": 0, "cohesive_energy_eV_per_atom": 2.9, "band_gap_eV": 0.0, "states_at_fermi_level_per_eV_per_atom": 0.42, "unenhanced_sommerfeld_coefficient_mJ_per_K2_per_mol_of_atoms": 1.0, "density_g_per_cm3": 9.58, "volume_Å3_per_atom": 25.45, "magnetic_order": "none", "formation_energy_with_spin_orbit_eV_per_atom": -0.072, "band_gap_with_spin_orbit_eV": 0.0, "states_at_fermi_level_with_spin_orbit_per_eV_per_atom": 0.43, "dimensions_of_bonding": 3, "is_polar": false, "nearest_neighbours_Å": {"Au–Sb": 2.79}, "neighbours": {"Au": "6 Sb at 2.79 Å [octahedron, angles 85 to 95°]", "Sb": "3 Au at 2.79 Å and 1 Sb at 2.88 Å"}, "lowest_mixture_of_other_formulas": [{"formula": "AuSb", "space_group": "Fm-3m", "share_of_atoms": 0.667, "formation_energy_eV_per_atom": -0.017, "structure_is_from": "Alexandria"}, {"formula": "Sb", "share_of_atoms": 0.333}], "energy_above_that_mixture_meV_per_atom": -48}, "measured": ["Measured at an unlisted temperature: a = 6.658 Å (Acta Chemica Scandinavica, 1967; COD 9016730). The relaxed volume is 3.5% larger. In the measured cell, the relaxed fractional coordinates put every atom within 0.01 Å of its measured place.", "The measured heat capacity is 25.34 J/(K·mol of atoms), at 298.15 K, by adiabatic calorimetry (Tyurin et al., Inorganic Materials, 2020).", "The measured standard entropy is 44.47 J/(K·mol of atoms), at 298.15 K, by adiabatic calorimetry (Tyurin et al., Inorganic Materials, 2020).", "The measured superconducting critical temperature is 0.58 K (quoted by Khan and Raub, Gold Bulletin, 1975).", "Measured: band gap 0 eV (a metal, no gap).", "Measured: density 9.91 g/cm³ (aurostibite, calculated from lattice constant, X-ray).", "Measured: density 9.91 g/cm³ (aurostibite, calculated from X-ray cell).", "Measured: density 9.98 g/cm³ (aurostibite, synthetic).", "Measured: formation enthalpy -19.5 kJ/mol (298 K).", "Measured: volume 24.60 Å³/atom (diffraction)."], "notes_on_the_results": {"notes": ["Learned potentials relaxed some other structures of this formula and put them higher, and DFT didn't calculate them. The nearest is in space group Fm-3m, and is estimated to lie about 220 meV per atom higher.", "The relaxed crystal is itself among the listed phases, one from the Materials Project, and the Materials Project or the COD lists a sample in its space group.", "No lower state came from starting with parallel spins."]}, "run_times": {"relaxation_and_ground_state": ["Our DFT code, r²SCAN single point, 5 runs (12 atoms): from 6 s (108 k-points, light settings) to 18 s (432 k-points) on 4 vCPUs (AMD EPYC), summing to 50 s.", "Our DFT code, r²SCAN relaxation (12 atoms, 128 k-points, 5 steps): 7 s on 16 vCPUs (AMD EPYC).", "Our DFT code, r²SCAN single point with band energies (12 atoms, 128 k-points, bands at 58 k-points): 7 s on 16 vCPUs (AMD EPYC).", "Our DFT code, r²SCAN single point with density of states (12 atoms, 54 k-points, 432-point k-mesh for the density of states): 9 s on 4 vCPUs (AMD EPYC).", "Our DFT code, r²SCAN+SOC single point with density of states (12 atoms, 54 k-points, 432-point k-mesh for the density of states): 13 s on 16 vCPUs (AMD EPYC).", "Together these used 11 vCPU-minutes."]}}